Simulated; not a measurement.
{"material": "amorphous SiO₂/largely crystalline HfO₂ with an oxide layer of 75% Mg and 25% Pr", "family": "dipole layers between amorphous silica and largely crystalline hafnia", "design": {"dopant": "Mg", "codopant": "Pr", "share": 25}, "added_cations_1e14_per_cm2": {"Mg": 5.44, "Pr": 1.81}, "method": "Learned potentials made this structure. NEP89 quenched the two films, and PET-MAD relaxed them, and then, with every mass set to 25 u, melted the middle of the stack at 5000 K, held it at 3200 K for 4.5 ps, cooled it to 1400 K in 9 ps and then to 100 K, and relaxed it. r²SCAN in our DFT code at 500 eV (PAW, Γ point, dipole correction) then relaxed it for up to 12 steps, towards 0.12 eV/Å. Atoms tagged 0 stayed where the potentials put them, and those tagged 2 moved as one body. The undoped stacks' and crystalline oxides' values were calculated beforehand in our DFT code, with the same PAW files. A threshold shift is the vacuum step of a blank, which is the same stack with a layer of HfO₂, less this stack's. The learned potential is poor for open 4f shells, so it melted La in place of Pr, and only the DFT relaxation tells the two apart. There Pr is trivalent, with its 4f electrons held in the core, so their levels are left out of the gap.", "check_against_measurements": "This method missed its check: for six elements, differences between mean shifts were 0.32 V off, where 0.25 was allowed and predicting no change gives 0.44. That supports a large change's direction, and not its size. The other quantities are unchecked. No measured shift was compared for Pr.", "limits": "There is no silicon channel, gate metal or fixed charge, and the layer was put at the interface by hand. The potentials have no explicit long-range electrostatics. PET-MAD's energies favour large dipoles more than r²SCAN's do, so it probably exaggerates differences between layers. The slab's free faces can set its gap. The melt's height is fixed by an assumed volume for each oxide, which the added thickness mostly repeats.", "note": "This is one small glass. Its step scatters from glass to glass by 0.6 to 1.2 V, depending on the layer, so only the mean of many is a prediction. A state's shares are as our DFT code divides it among the atoms, and another division would give other shares.", "caution": "Some of these results are doubtful; see the notes after them.", "zero_of_the_shifts": "The blank only adds HfO₂ to HfO₂, which should shift nothing, yet its vacuum step lies 0.26 ± 0.05 V from that of the stack with no layer, for an unknown cause. So the zero of these shifts is unsure by about that much, and those from the blank were mostly more negative than the measured ones.", "threshold_shift_of_all_cells_V": {"mean": -0.412, "standard_error": 0.072, "cells": 128, "mean_from_the_stack_with_no_layer": -0.147}, "r2SCAN": {"vacuum_step_hafnia_less_silica_eV": -0.474, "slab_gap_eV": 4.493, "highest_filled_state_shares": {"O": 0.95, "Si": 0.0, "Hf": 0.05, "Mg": 0.0, "Pr": 0.0}, "lowest_empty_state_shares": {"O": 0.39, "Si": 0.0, "Hf": 0.61, "Mg": 0.0, "Pr": 0.0}, "threshold_shift_V": -0.908, "largest_force_left_eV_per_angstrom": 0.071, "dopants": {"Mg": {"effective_coordination_number": 4.44, "oxygen_bond_angstrom": 2.043, "share_of_its_oxygens_on_Si": 0.52, "share_of_its_oxygens_on_Hf": 0.57}, "Pr": {"effective_coordination_number": 5.43, "oxygen_bond_angstrom": 2.408, "share_of_its_oxygens_on_Si": 0.5, "share_of_its_oxygens_on_Hf": 0.5}}, "Si_O_Si_bridges": 41, "oxygens_on_one_Si": 14, "O_O_bonds": 0}, "structure_from_the_learned_potentials": {"cell_angstrom": [10.5, 10.5, 28.0], "elements": "O O O O O O O O Si O Si O O O Si O Si O O Si O Si O O Si Si Si O O O Si O O O Si O Si O O O Si O O O O O O O O Si Si Si Si O Si O O O O Si O O Si O Si O Si O O O Si Si Hf O O Hf Hf O O O O Hf O O O O O Hf O Hf O O O O Hf O O Hf O Hf O Hf O O O O O O Hf O O O O Hf Hf Hf O Hf O O Hf O O O Hf O Hf O O O Hf Hf O O Hf O Hf O O O Hf O Hf O O Mg O Mg Pr O Mg O O Mg O O O Pr Mg O Mg", "tags": "00101010110110110010100000011110010101010110100010100010111100111010101121212222121221211112112121121212221122221211212211212212212211211112121111111111111111111", "positions_angstrom": [[5.346, 7.885, 5.328], [6.791, 5.822, 5.728], [0.825, 6.36, 14.063], [0.037, 2.566, 6.543], [5.824, 6.48, 11.314], [3.437, 4.273, 7.962], [10.321, 9.604, 11.002], [1.665, 0.792, 5.575], [4.732, 7.664, 11.492], [8.697, 0.646, 12.374], [1.586, 2.216, 6.338], [7.288, 4.93, 9.733], [0.748, 0.902, 15.152], [2.336, 8.826, 7.074], [7.787, 0.954, 9.289], [1.997, 3.17, 10.13], [7.77, 0.373, 6.176], [4.191, 5.452, 5.704], [5.481, 3.905, 11.269], [1.474, 7.513, 7.55], [7.741, 4.955, 12.36], [8.383, 5.905, 5.998], [7.542, 0.557, 7.772], [5.347, 9.317, 7.524], [9.937, 8.491, 5.787], [5.214, 8.133, 8.638], [2.143, 9.734, 5.713], [10.493, 6.982, 11.449], [5.316, 9.004, 12.264], [6.692, 7.896, 9.254], [9.821, 0.647, 11.183], [5.153, 6.782, 7.723], [8.458, 3.424, 7.863], [0.579, 3.904, 12.314], [2.932, 2.97, 8.777], [4.254, 8.142, 9.937], [5.375, 6.476, 6.126], [10.102, 8.707, 13.457], [8.534, 5.994, 7.623], [7.473, 10.069, 10.146], [9.028, 3.075, 6.365], [6.641, 3.978, 15.731], [9.912, 5.195, 9.537], [8.937, 9.77, 5.877], [9.214, 7.809, 9.431], [9.098, 7.178, 5.251], [3.725, 9.862, 5.272], [1.899, 6.135, 6.77], [9.312, 1.256, 9.75], [8.52, 4.809, 8.733], [7.898, 8.46, 10.081], [2.922, 4.879, 6.532], [5.168, 9.394, 5.895], [10.449, 7.977, 7.242], [0.627, 7.893, 14.465], [0.84, 8.941, 5.008], [6.797, 2.055, 9.858], [0.631, 1.422, 11.64], [8.161, 8.257, 11.698], [1.544, 2.782, 11.693], [6.382, 10.398, 5.462], [2.355, 1.893, 7.724], [9.799, 8.38, 11.923], [4.27, 2.311, 9.479], [7.189, 2.474, 15.493], [8.192, 1.866, 5.668], [5.404, 2.408, 10.637], [2.261, 3.598, 5.74], [1.311, 7.108, 9.125], [8.988, 4.465, 5.513], [10.39, 6.725, 9.833], [6.628, 5.081, 11.233], [3.959, 2.468, 22.566], [2.09, 8.612, 14.506], [2.67, 4.221, 22.936], [5.18, 7.779, 17.043], [1.294, 4.22, 21.467], [0.172, 9.47, 21.17], [7.952, 5.963, 20.976], [7.946, 9.465, 20.975], [3.575, 7.167, 12.496], [3.956, 9.468, 22.567], [8.603, 2.481, 14.722], [5.425, 5.969, 21.169], [5.11, 7.718, 22.988], [7.081, 4.18, 18.995], [2.698, 9.468, 20.984], [5.589, 4.396, 17.421], [4.646, 2.591, 17.319], [0.561, 4.21, 17.444], [1.642, 0.811, 19.386], [7.916, 7.716, 22.928], [6.722, 0.743, 19.411], [4.192, 5.799, 17.025], [1.293, 7.721, 21.468], [9.068, 7.999, 18.624], [2.665, 0.718, 22.938], [2.815, 9.532, 18.822], [1.526, 7.669, 19.363], [3.962, 5.968, 22.564], [9.8, 2.783, 18.0], [6.545, 4.219, 21.461], [1.229, 9.533, 17.511], [10.356, 7.72, 22.992], [5.112, 4.218, 22.989], [2.668, 7.721, 22.94], [10.314, 7.985, 15.842], [1.596, 4.234, 19.249], [9.204, 9.468, 22.559], [2.702, 5.972, 20.983], [0.174, 2.47, 21.17], [5.42, 9.47, 21.171], [3.807, 9.466, 16.896], [9.206, 2.469, 22.56], [3.153, 2.461, 18.869], [5.048, 0.681, 16.739], [5.108, 0.719, 22.991], [2.101, 2.46, 15.058], [7.915, 0.721, 22.924], [10.355, 0.719, 22.988], [0.284, 7.602, 17.71], [4.188, 4.298, 19.104], [7.918, 4.221, 22.937], [6.696, 7.746, 19.401], [6.538, 0.72, 21.459], [7.948, 2.477, 20.976], [7.667, 9.521, 18.83], [0.177, 5.971, 21.175], [10.359, 4.217, 22.99], [1.655, 6.067, 17.252], [1.291, 0.72, 21.466], [9.206, 5.967, 22.562], [6.684, 6.279, 17.304], [9.121, 0.374, 18.548], [6.54, 7.72, 21.458], [3.999, 7.745, 18.768], [2.991, 5.96, 18.837], [6.395, 9.504, 17.2], [2.632, 2.377, 12.846], [2.7, 2.466, 20.984], [7.954, 6.191, 18.813], [5.422, 2.47, 21.171], [8.089, 2.167, 18.803], [9.661, 5.654, 17.858], [3.696, 3.699, 14.772], [9.641, 0.966, 14.095], [7.179, 1.825, 17.028], [0.367, 0.952, 17.869], [9.576, 4.723, 13.666], [4.746, 7.62, 15.147], [6.686, 10.441, 12.062], [1.927, 2.461, 17.223], [3.556, 0.907, 15.233], [2.132, 10.05, 15.791], [0.772, 3.965, 15.432], [5.35, 1.418, 11.92], [4.093, 0.643, 18.704], [3.141, 5.856, 14.642], [3.952, 8.693, 13.738], [6.059, 1.456, 14.859], [4.559, 2.158, 13.64]]}, "structure_after_r2SCAN": {"cell_angstrom": [10.5, 10.5, 28.0], "elements": "O O O O O O O O Si O Si O O O Si O Si O O Si O Si O O Si Si Si O O O Si O O O Si O Si O O O Si O O O O O O O O Si Si Si Si O Si O O O O Si O O Si O Si O Si O O O Si Si Hf O O Hf Hf O O O O Hf O O O O O Hf O Hf O O O O Hf O O Hf O Hf O Hf O O O O O O Hf O O O O Hf Hf Hf O Hf O O Hf O O O Hf O Hf O O O Hf Hf O O Hf O Hf O O O Hf O Hf O O Mg O Mg Pr O Mg O O Mg O O O Pr Mg O Mg", "tags": "00101010110110110010100000011110010101010110100010100010111100111010101121212222121221211112112121121212221122221211212211212212212211211112121111111111111111111", "positions_angstrom": [[5.346, 7.885, 5.328], [6.791, 5.822, 5.728], [0.949, 6.902, 14.035], [0.037, 2.566, 6.543], [5.747, 6.44, 11.263], [3.437, 4.273, 7.962], [10.362, 9.828, 10.799], [1.665, 0.792, 5.575], [4.778, 7.725, 11.407], [8.732, 0.814, 12.315], [1.586, 2.216, 6.338], [7.248, 4.918, 9.689], [1.04, 1.449, 15.056], [2.336, 8.826, 7.074], [7.822, 1.049, 9.252], [1.909, 3.217, 10.024], [7.77, 0.373, 6.176], [4.191, 5.452, 5.704], [5.602, 3.856, 11.395], [1.474, 7.513, 7.55], [7.858, 5.143, 12.262], [8.383, 5.905, 5.998], [7.542, 0.557, 7.772], [5.347, 9.317, 7.524], [9.937, 8.491, 5.787], [5.214, 8.133, 8.638], [2.143, 9.734, 5.713], [10.538, 7.164, 11.428], [5.496, 9.065, 12.019], [6.679, 7.971, 9.311], [9.839, 0.846, 11.126], [5.153, 6.782, 7.723], [8.458, 3.424, 7.863], [0.714, 4.202, 12.207], [2.932, 2.97, 8.777], [4.202, 8.137, 9.877], [5.375, 6.476, 6.126], [10.312, 9.164, 13.249], [8.534, 5.994, 7.623], [7.564, 10.168, 10.11], [9.028, 3.075, 6.365], [7.09, 4.589, 15.431], [9.88, 5.247, 9.572], [8.937, 9.77, 5.877], [9.2, 7.855, 9.417], [9.098, 7.178, 5.251], [3.725, 9.862, 5.272], [1.899, 6.135, 6.77], [9.326, 1.466, 9.702], [8.52, 4.809, 8.733], [7.913, 8.554, 10.085], [2.922, 4.879, 6.532], [5.168, 9.394, 5.895], [10.449, 7.977, 7.242], [0.824, 8.462, 14.326], [0.84, 8.941, 5.008], [6.783, 2.126, 9.76], [0.563, 1.672, 11.771], [8.267, 8.438, 11.696], [1.577, 2.998, 11.627], [6.382, 10.398, 5.462], [2.355, 1.893, 7.724], [9.912, 8.633, 11.805], [4.248, 2.364, 9.535], [7.564, 3.058, 15.202], [8.192, 1.866, 5.668], [5.44, 2.41, 10.627], [2.261, 3.598, 5.74], [1.302, 7.12, 9.119], [8.988, 4.465, 5.513], [10.375, 6.779, 9.835], [6.673, 5.117, 11.221], [4.424, 3.109, 22.262], [2.298, 9.156, 14.288], [3.135, 4.862, 22.632], [5.584, 8.382, 16.727], [1.759, 4.86, 21.162], [0.637, 10.111, 20.866], [8.416, 6.604, 20.672], [8.411, 10.106, 20.671], [3.597, 7.435, 12.448], [4.421, 10.109, 22.263], [8.981, 3.012, 14.427], [5.89, 6.61, 20.864], [5.575, 8.359, 22.683], [7.512, 4.806, 18.702], [3.163, 10.109, 20.68], [6.032, 5.002, 17.141], [5.055, 3.221, 17.011], [0.962, 4.832, 17.192], [2.076, 1.451, 19.062], [8.381, 8.358, 22.624], [7.158, 1.359, 19.107], [4.608, 6.369, 16.749], [1.758, 8.362, 21.164], [9.5, 8.612, 18.413], [3.13, 1.359, 22.634], [3.25, 10.148, 18.531], [1.982, 8.282, 19.077], [4.427, 6.609, 22.26], [10.211, 3.421, 17.729], [7.01, 4.86, 21.157], [1.658, 10.115, 17.262], [10.822, 8.362, 22.687], [5.577, 4.859, 22.685], [3.133, 8.362, 22.635], [10.545, 8.738, 15.693], [2.035, 4.888, 18.961], [9.67, 10.109, 22.255], [3.167, 6.613, 20.679], [0.639, 3.111, 20.866], [5.886, 10.111, 20.867], [4.215, 10.071, 16.612], [9.671, 3.11, 22.256], [3.588, 3.084, 18.571], [5.447, 1.287, 16.458], [5.573, 1.36, 22.687], [2.401, 3.01, 14.808], [8.38, 1.362, 22.62], [10.82, 1.36, 22.684], [0.691, 8.22, 17.479], [4.64, 4.917, 18.833], [8.382, 4.862, 22.633], [7.117, 8.382, 19.091], [7.003, 1.361, 21.155], [8.413, 3.118, 20.672], [8.095, 10.147, 18.512], [0.642, 6.612, 20.871], [10.824, 4.858, 22.686], [2.078, 6.703, 16.934], [1.756, 1.36, 21.162], [9.671, 6.608, 22.258], [7.105, 6.897, 16.994], [9.537, 0.999, 18.195], [7.005, 8.361, 21.154], [4.439, 8.353, 18.461], [3.436, 6.573, 18.548], [6.818, 10.108, 16.87], [2.77, 2.636, 12.652], [3.165, 3.107, 20.68], [8.367, 6.828, 18.517], [5.887, 3.111, 20.866], [8.511, 2.786, 18.506], [10.081, 6.292, 17.578], [3.944, 4.236, 14.39], [10.002, 1.453, 13.833], [7.578, 2.44, 16.74], [0.782, 1.557, 17.488], [9.78, 5.194, 13.541], [5.002, 8.177, 14.886], [6.837, 10.519, 12.055], [2.343, 3.125, 16.953], [3.893, 1.51, 15.014], [2.51, 10.615, 15.536], [1.118, 4.552, 15.19], [5.407, 1.392, 11.87], [4.529, 1.266, 18.407], [3.285, 6.38, 14.608], [4.105, 9.104, 13.462], [6.407, 2.069, 14.593], [4.846, 2.662, 13.403]]}, "notes_on_the_results": {"known_limit": "Where our DFT code holds a lanthanide's 4f shell in the core, it uses pslibrary's PAW files with an added f projector. That projector was set by agreement with VASP, so a repeat in VASP isn't wholly independent. "}, "run_times": ["melt and quench of 2 cells with the learned potential PET-MAD, 64 runs (161 atoms): 2,188 to 4,863 s each on 4 vCPUs (AMD EPYC, Intel Xeon).", "r²SCAN relaxation in our DFT code, 128 runs (161 atoms): 121 to 919 s each on 16 vCPUs (AMD EPYC, Intel Xeon).", "HSE06 single point in our DFT code, 4 runs (161 atoms): 596 to 662 s each on 16 vCPUs (AMD EPYC)."]}